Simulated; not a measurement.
{"formula": "Tm4Mn4Sn7", "space_group": "I4/mmm", "property": "relaxed structure and formation energy", "method": {"name": "r²SCAN", "program": "our DFT code", "known_error": "On magnetic metals in our tests, it missed measured formation enthalpies by 0.08 eV per atom and volumes by 2% on average. Its competing phases and elements may have used any of our builds. Put on one zero, their energies agreed within 0.13 meV per atom in nine of ten, but about one magnetic run in fifty ended in another state."}, "notes": ["A learned potential took the relaxation's first steps, and DFT finished it. No distortion of lower symmetry was looked for, except any that an order of spins or orbitals brings, so the crystal may be unstable against one.", "The hull is built from a list of measured and predicted phases of these elements, in the same method. Most of those were relaxed by a learned potential and then loosely by DFT, which in a few left the potential's cell as it was.", "The states at the Fermi level are averaged over about 0.1 eV.", "A label such as Tm1 counts that element's sites, in the structure's order.", "Our list of phases has no other structure of this formula, so none was compared.", "Tm is calculated as trivalent, with its 4f electrons held in the core, so their moment and levels are left out. Its PAW file is pslibrary's, regenerated with an added f projector that was set by agreement with VASP.", "Holding 4f in the core leaves false steps in formation energy from one lanthanide to the next. The energy above the hull mostly cancels these steps. r²SCAN puts grey tin, the reference for Sn, about 0.1 eV per atom too far below white tin, the metal (against the real difference in Mehl et al., arXiv:2010.07168). So a metal's formation energy can be about 0.1 eV too high for each Sn atom, as our fit to measured intermetallics also finds, with a wide scatter. That changes its energy above the hull only where elemental Sn is a competing phase. A frozen 4f shell overstates the lanthanides' contraction.", "It has no run with spin–orbit coupling, since our DFT code can't add it with our PAW files that hold 4f electrons in the core, and we run VASP with it for magnetic cells of at most 48 atoms, where this one has 60.", "r²SCAN can give a metal moments that are too large, or that the real one lacks, and can choose the wrong order."], "structure": {"cell": {"a": 14.951, "c": 5.943}, "sites": [["Tm", "8h", 0.3612, 0.3612, 0], ["Tm", "8i", 0.1928, 0, 0], ["Mn", "16k", 0.1503, 0.6503, 0.25], ["Sn", "4e", 0, 0, 0.2506], ["Sn", "8h", 0.2013, 0.2013, 0], ["Sn", "8i", 0.4037, 0, 0], ["Sn", "8j", 0.2168, 0.5, 0]], "relaxed_in": "r²SCAN", "before_relaxation": {"source": "a measured one from the Crystallography Open Database", "space_group": "I4/mmm", "cell": {"a": 14.88, "c": 5.837}, "sites": [["Tm", "8h", 0.3611, 0.3611, 0], ["Tm", "8i", 0.1944, 0, 0], ["Mn", "16k", 0.1499, 0.6499, 0.25], ["Sn", "4e", 0, 0, 0.2492], ["Sn", "8h", 0.2028, 0.2028, 0], ["Sn", "8i", 0.4054, 0, 0], ["Sn", "8j", 0.2129, 0.5, 0]]}}, "values": {"formation_energy_eV_per_atom": -0.486, "energy_above_hull_meV_per_atom": 0, "band_gap_eV": 0.0, "states_at_fermi_level_per_eV_per_atom": 0.31, "unenhanced_sommerfeld_coefficient_mJ_per_K2_per_mol_of_atoms": 0.73, "density_g_per_cm3": 8.63, "volume_Å3_per_atom": 22.14, "magnetic_order_without_4f_moments": "antiferromagnetic", "kind_of_order_is_decided_in_this_method": true, "net_moment_without_4f_moments_μB_per_formula_unit": 0.0, "dimensions_of_bonding": 3, "is_polar": false, "nearest_neighbours_Å": {"Mn–Sn": 2.78, "Sn–Sn": 2.88, "Tm–Sn": 2.99}, "neighbours": {"Tm1": "7 Sn at 2.99 to 3.38 Å, 4 Mn at 3.49 Å and 4 Tm at 3.71 Å", "Tm2": "7 Sn at 3.01 to 3.26 Å, 4 Mn at 3.57 Å and 4 Tm at 3.71 Å", "Mn": "6 Sn (2 at 2.78, 2 at 2.81 and 2 at 2.87 Å), 2 Mn at 2.97 Å and 4 Tm (2 at 3.49 and 2 at 3.57 Å)", "Sn1": "2 Sn at 2.96 and 2.98 Å and 8 Tm (4 at 3.25 and 4 at 3.29 Å)", "Sn2": "4 Mn at 2.78 Å and 5 Tm (2 at 3.01, 2 at 3.25 and 1 at 3.38 Å)", "Sn3": "4 Mn at 2.81 Å, 9 Sn (1 at 2.88 and 8 at 3.47 to 3.60 Å) and 1 Tm at 3.15 Å", "Sn4": "4 Mn at 2.87 Å, 4 Tm (2 at 2.99 and 2 at 3.26 Å) and 4 Sn (2 at 3.47 and 2 at 3.55 Å) [distorted icosahedron]"}, "lowest_mixture_of_other_formulas": [{"formula": "TmMnSn2", "space_group": "Pbam", "share_of_atoms": 0.8, "formation_energy_eV_per_atom": -0.459, "structure_is_from": "the Materials Project"}, {"formula": "TmMnSn", "space_group": "Pnma", "share_of_atoms": 0.2, "formation_energy_eV_per_atom": -0.534, "structure_is_by_analogy": true}], "energy_above_that_mixture_meV_per_atom": -12}, "measured": ["Measured at an unlisted temperature: a = 14.880 Å and c = 5.837 Å (Malaman et al., Materials Research Bulletin 24, 231, 1989; COD 1522415). The relaxed volume is 2.8% larger. In the measured cell, the relaxed fractional coordinates put every atom within 0.06 Å of its measured place.", "Measured: volume 21.54 Å³/atom (diffraction)."], "notes_on_the_results": {"notes": ["The formation energy is relative to hcp Tm (taken without spin, though weak 5d moments would lower that metal by about 25 meV per atom in r²SCAN with 4f frozen), antiferromagnetic δ-Mn (lower in r²SCAN than its usual form) and grey Sn.", "The relaxed crystal is itself among the listed phases, one from the Materials Project, and the Materials Project or the COD lists a sample in its space group."]}, "run_times": {"relaxation_and_ground_state": ["The learned potential PET-OMat, first guess at the structure, which DFT may not use (30 atoms): 8 s on 4 vCPUs (AMD EPYC).", "Our DFT code, r²SCAN single point, 3 runs (spin-polarised): from 4 s (30 atoms, 24 k-points) to 6 s (60 atoms, 48 k-points, light settings) on one H100 GPU, summing to 16 s.", "Our DFT code, r²SCAN single point, 29 runs (spin-polarised): from 11 s (30 atoms, 48 k-points, light settings) to 1.8 min (60 atoms, 80 k-points) on 16 vCPUs, summing to 19 min.", "Our DFT code, r²SCAN single point, 2 runs (30 atoms, spin-polarised): 36 s (96 k-points, light settings) and 2.0 min (160 k-points) on 4 vCPUs (AMD EPYC 9R45).", "Our DFT code, r²SCAN relaxation, 2 runs (spin-polarised): 55 s (30 atoms, 81 k-points, 6 steps) and 2.5 min (60 atoms, 32 k-points, 5 steps) on 16 vCPUs (Intel Xeon).", "Our DFT code, r²SCAN single point with band energies (60 atoms, 80 k-points, bands at 33 k-points, spin-polarised): 7.2 min on 16 vCPUs (Intel Xeon).", "Together these used 8.1 vCPU-hours and 16 s of an H100."]}}